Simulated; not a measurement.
{"formula": "UMo5O16", "space_group": "P2", "property": "electronic permittivity and Born charges", "method": {"name": "HSE06 perturbation theory, with the ions held, on the structure from r²SCAN+U (U = 1 eV on uranium and 2.7 eV on Mo), in its magnetic order", "program": "dft", "known_error": "In our tests of HSE06 on 15 magnetic insulators, beside four in which it gave no value or didn't finish, the electronic permittivity was typically 6% from the measured one, and no crystal's mean error was much over 10%, except in two compounds of Eu, whose values were 20 and 51% too high, but no tested crystal had a moment on a 4d or 5d metal."}, "notes": ["The indices and the reflectance, at normal incidence, hold well below the gap and above the vibrations, and the polarisability is by Clausius and Mossotti's relation. A single permittivity is a mean over directions, and the single index and the reflectance follow from the mean electronic permittivity. The principal indices are listed lowest first, and the birefringence is their spread.", "Tensors have x along a and y in the plane of a and b, and a Born tensor is that of the atom at its site's listed position, with a row for each direction of the field. An element's sites are numbered in the structure's order.", "The structure's stability wasn't tested in HSE06.", "The values leave out spin–orbit coupling.", "The remaining notes are on the crystal's structure and ground state.", "The ground state's moments on uranium are the spins alone, without the orbital moments that spin–orbit coupling brings. The real moments on uranium, and their order, may be quite different, or they may vanish.", "The gap in r²SCAN+U may be too narrow, but a U on Mo or W can also open a gap in a crystal that is really a metal.", "r²SCAN+U can choose the wrong magnetic order, or give one to a crystal that really has none."], "caution": "Some of these results are doubtful; see the notes after them.", "values": {"electronic_permittivity": 6.0, "refractive_index": 2.45, "principal_refractive_indices": [2.11, 2.476, 2.721], "birefringence": 0.612, "reflectance_below_the_gap": 0.176, "electronic_polarisability_Å3_per_formula_unit": 43.8, "electronic_permittivity_tensor": [[6.92, 0, -0.62], [0, 4.45, 0], [-0.62, 0, 6.61]], "born_charges_e": [{"site": "U", "mean": 7.55, "tensor": [[7.28, 0, -0.21], [0, 8.32, 0], [-0.07, 0, 7.07]]}, {"site": "Mo1", "mean": 5.38, "tensor": [[5.27, 0, -0.74], [0, 5.17, 0], [0.6, 0, 5.7]]}, {"site": "Mo2", "mean": 6.3, "tensor": [[7.13, -0.01, 1.33], [-0.15, 5.32, -0.02], [-0.4, -0.36, 6.45]]}, {"site": "Mo3", "mean": 5.53, "tensor": [[5.61, -0.45, -1.14], [0.01, 5.24, 0.2], [-0.82, 0.6, 5.75]]}, {"site": "O1", "mean": -2.92, "tensor": [[-0.82, 0, 0.07], [0, -7.05, 0], [0.04, 0, -0.89]]}, {"site": "O2", "mean": -1.75, "tensor": [[-0.67, 0, 0.12], [0, -3.73, 0], [-0.1, 0, -0.86]]}, {"site": "O3", "mean": -3.5, "tensor": [[-6.64, -1.23, 0.17], [-0.2, -0.9, -0.05], [0.21, 0.07, -2.95]]}, {"site": "O4", "mean": -1.75, "tensor": [[-0.88, -0.01, -0.35], [-0.09, -0.84, 0.29], [0.73, 0.77, -3.54]]}, {"site": "O5", "mean": -1.73, "tensor": [[-0.72, 0.3, -0.18], [0.05, -3.77, 0.06], [0.02, 0.32, -0.71]]}, {"site": "O6", "mean": -1.81, "tensor": [[-0.86, -0.34, 0.07], [-0.05, -3.79, -0.04], [0.1, 0.05, -0.77]]}, {"site": "O7", "mean": -2.82, "tensor": [[-3.26, -0.38, 0.37], [-0.17, -0.89, 0.04], [0.85, -0.03, -4.32]]}, {"site": "O8", "mean": -2.78, "tensor": [[-2.57, -0.09, 0.28], [-0.18, -0.89, -0.31], [-0.87, -1.01, -4.87]]}, {"site": "O9", "mean": -1.57, "tensor": [[-3.34, 0.66, -0.19], [0.37, -0.84, -0.04], [-0.05, 0, -0.54]]}]}, "structure": {"cell": {"a": 7.201, "b": 4.122, "c": 9.889, "beta": 91.48}, "sites": [["U", "1a", 0, 0.002, 0], ["Mo", "1c", 0.5, 0.1079, 0], ["Mo", "2e", 0.2541, 0.1007, 0.3224], ["Mo", "2e", 0.2431, 0.9016, 0.6857], ["O", "1a", 0, 0.5019, 0], ["O", "1c", 0.5, 0.52, 0], ["O", "2e", 0.0062, 1.0015, 0.2472], ["O", "2e", 0.1905, 1.0106, 0.4948], ["O", "2e", 0.2525, 0.5141, 0.3173], ["O", "2e", 0.2407, 0.4908, 0.6813], ["O", "2e", 0.2876, 0.0204, 0.1213], ["O", "2e", 0.2873, -0.0001, 0.8774], ["O", "2e", 0.501, 0.0124, 0.3463]], "relaxed_in": "r²SCAN+U (U = 1 eV on uranium and 2.7 eV on Mo)", "starting_structure": "a measured one from the Crystallography Open Database"}, "ground_state": {"method": "r²SCAN+U", "program": "dft", "energy_above_hull_meV_per_atom": 0, "magnetic_order": "antiferromagnetic"}, "notes_on_the_results": {"notes": ["The field's k-mesh was a little too coarse. So HSE06's response is corrected by half of the change that PBEsol+U shows from that mesh to a converged one, since HSE06's electronic permittivity changed by about that share in our tests. Uncorrected, the mean electronic permittivity is 5.96.", "Where the gap without exact exchange is narrow or closed, as it is here, HSE06's electronic permittivity can be far off."]}, "run_times": {"this_property": ["HSE06 single point (44 atoms, 15 k-points, spin-polarised): 37 min on 16 vCPUs (Intel Xeon).", "HSE06 DFPT permittivity and Born charges with their ground state (44 atoms, 15 k-points, spin-polarised): 3.4 h on 32 vCPUs (Intel Xeon).", "PBEsol+U single point, 3 runs (44 atoms, spin-polarised): from 45 s to 91 s (both of those: 24 k-points) on 16 vCPUs, summing to 3.2 min.", "PBEsol+U search for the lowest filling of the orbitals (44 atoms, 6 k-points, spin-polarised, light settings): 13 min on 4 vCPUs (Intel Xeon).", "PBEsol+U single point with band energies, 2 runs (44 atoms, 75 k-points, spin-polarised): 5.1 min (bands at 37 k-points) and 6.7 min (bands at 59 k-points) on 16 vCPUs (Intel Xeon).", "PBEsol+U DFPT permittivity and Born charges with their ground state (44 atoms, 15 k-points, spin-polarised): 19 min on 16 vCPUs (Intel Xeon).", "PBEsol+U DFPT permittivity and Born charges with their ground state (44 atoms, 36 k-points, 192-point k-mesh for the field's response in a reduced basis, spin-polarised): 26 min on 32 vCPUs (Intel Xeon).", "Together these used 143 vCPU-hours."]}}